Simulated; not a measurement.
{"formula": "Mo2O2(PO4)(P2O7)", "space_group": "P2_1/c", "property": "effective masses", "method": {"name": "r²SCAN+U without spin–orbit coupling or phonons, as the bare bands' conductivity masses, averaged over each edge's carriers at 300 K", "program": "The DFT code and BoltzTraP2 26.3.1"}, "notes": ["A carrier's mass is the harmonic mean over directions.", "The distance to the next band is the least at one k-point, among the states within 0.1 eV of the edge.", "A density-of-states mass is that of one band with both spins which would hold as many carriers.", "The moments are held in their order, which a real crystal may have lost at 300 K. Another order, even of nearly the same energy, can halve or double a heavy mass.", "Values are capped at 50 mₑ. A heavier mass is only rough, and the interpolation's noise can make it far too light.", "These masses can depend strongly on the U, and with the same U two codes differed by a quarter in one of our tests. Real carriers in such a crystal may hop as small polarons, which are left out.", "Coordinates of k are in the reciprocal axes of the conventional cell.", "The remaining notes are on the crystal's structure and ground state.", "The gap in r²SCAN+U may be too narrow, but a U on Mo or W can also open a gap in a crystal that is really a metal.", "r²SCAN+U can choose the wrong magnetic order, or give one to a crystal that really has none.", "A U can give moments to a compound with one d electron that really has none, as it does the metal SrVO₃, and VO₂, whose ions really pair."], "caution": "Some of these results are doubtful; see the notes after them.", "values": {"electron_mass_mₑ": 6.8, "electron_masses_by_direction_mₑ": {"along c": 2.3, "normal to the bc plane": "over 50", "along b": "over 50"}, "electron_density_of_states_mass_mₑ": 9.2, "effective_density_of_conduction_states_at_300_K_per_cm3": 7e+20, "conduction_bottom_at": "near k = (0.15, 0, −0.3)", "distance_to_the_next_conduction_band_of_its_spin_eV": 0.0, "distance_to_the_conduction_bottom_of_the_other_spin_eV": 0.03, "hole_mass_mₑ": 4.6, "hole_masses_by_direction_mₑ": {"along c": 1.6, "along b": "over 50", "normal to the bc plane": "over 50"}, "hole_density_of_states_mass_mₑ": 6.1, "effective_density_of_valence_states_at_300_K_per_cm3": 3.8e+20, "valence_top_at": "zone-boundary point k = (0.5, 0, 0)", "distance_to_the_next_valence_band_of_its_spin_eV": 0.0, "distance_to_the_valence_top_of_the_other_spin_eV": 1.5}, "structure": {"cell": {"a": 9.765, "b": 18.918, "c": 6.349, "beta": 106.01}, "sites": [["Mo", "4e", 0.0674, 0.158, 0.3748], ["Mo", "4e", 0.384, 0.629, 0.8106], ["P", "4e", 0.0351, 0.6765, 0.6658], ["P", "4e", 0.2908, 0.5903, 0.267], ["P", "4e", 0.3096, 0.0349, 0.5112], ["O", "4e", 0.0512, 0.1559, 0.6747], ["O", "4e", 0.0584, 0.158, 0.0661], ["O", "4e", 0.0622, 0.7434, 0.1788], ["O", "4e", 0.1337, 0.6081, 0.217], ["O", "4e", 0.1565, 0.0677, 0.418], ["O", "4e", 0.1705, 0.6348, 0.7134], ["O", "4e", 0.2128, 0.208, 0.443], ["O", "4e", 0.2971, 0.5066, 0.2225], ["O", "4e", 0.3413, 0.5142, 0.8477], ["O", "4e", 0.3685, 0.6273, 0.1227], ["O", "4e", 0.3746, 0.5986, 0.5041], ["O", "4e", 0.4099, 0.0955, 0.5892], ["O", "4e", 0.4207, 0.7141, 0.8024]], "relaxed_in": "r²SCAN+U (U = 2.7 eV on Mo)", "starting_structure": "a calculated one from the Materials Project"}, "ground_state": {"method": "r²SCAN+U", "program": "dft", "energy_above_hull_meV_per_atom": 1, "magnetic_order": "ferromagnetic", "kind_of_order_is_decided_in_this_method": false}, "notes_on_the_results": {"notes": ["Electrons, whose edge lies at a point near k = (0.15, 0, −0.3): 2.33 mₑ along c, 93 normal to the bc plane and 460 along b, with a harmonic mean of 6.78. Their density-of-states mass, that of one band with both spins which would hold as many carriers as all their valleys do, is 9.22 mₑ. At the edge's own wavevector, the next band of its spin lies 0.01 eV higher. Among the states within 0.1 eV of the edge, that vertical distance falls to zero. The other spin's edge lies about 0.03 eV higher.", "Holes, whose edge lies at the zone-boundary point k = (0.5, 0, 0): 1.56 mₑ along c, 110 along b and 160 normal to the bc plane, with a harmonic mean of 4.58. Their density-of-states mass, that of one band with both spins which would hold as many carriers as all their valleys do, is 6.15 mₑ. At the edge's own wavevector, the next band of its spin lies 0.01 eV lower. Among the states within 0.1 eV of the edge, that vertical distance falls to zero. The other spin's edge lies about 1.50 eV lower.", "HSE06 puts the valence top at Γ, so the holes' masses may differ from these.", "The remaining notes are on the crystal's structure and ground state.", "The crystal's relaxation began in space group P2_1 with 72 atoms in the primitive cell, and ended within 0.03 Å of the higher symmetry of space group P2_1/c.", "The magnetic order is undecided, since the lowest states are too close to rank with confidence."], "on_the_method": {"known_error": "We have no test on magnets or on bands as narrow as its electrons' and holes', whose masses depend strongly on the functional and the U, and whose real carriers often hop as small polarons."}}, "run_times": {"this_property": ["r²SCAN+U single point with band energies, 10 runs (72 atoms, 48 k-points, spin-polarised): from 2.0 min (bands at 23 k-points) to 20 min (bands at 160 k-points) on 16 vCPUs, summing to 83 min.", "BoltzTraP2, band interpolation and Boltzmann transport (72 atoms, 12 bands, 504 irreducible k-points): 15 s on 4 vCPUs (AMD EPYC).", "Together these used 22 vCPU-hours."]}}